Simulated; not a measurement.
{"formula": "NbNi2Zn2", "space_group": "Cmmm", "property": "optical response and colour of a metal", "method": {"name": "r²SCAN", "program": "dft", "known_error": "In our tests on 21 metals, its reflectance near 633 nm missed the measured one by 4 percentage points in the median, but by 19 to 28 in copper, TiN and AuAl₂, and in an earlier test by 38 in VN."}, "notes": ["The spectrum is that of independent particles, without local fields or spin–orbit coupling. The free electrons' damping isn't calculated, but taken as 0.1 eV. The transitions between bands are smeared by 0.1 eV, and their lifetimes, which would smooth peaks and dips, are left out.", "A reflectance is a flat surface's at normal incidence, and the colour is that of its mirror reflection in daylight. They and ε are means over polarisations. The film is free-standing and has that mean ε, and the sunlight is AM1.5G. The sphere is far smaller than the wavelength, and a value for a range is a mean over photon energy. The dip is the lowest clear local minimum from 390 to 750 nm, and its place is only rough.", "The lowest plasmon is taken as the first energy at which ε₁ rises through zero with an ε₂ under 2, or under 5 if that zero is sharp. The strongest peak of energy loss can lie far higher. Over 8 eV ε₁ often grazes zero, so the plasmon can be many eV wide, and another zero could have counted. Its energy hasn't been tested against measurement."], "values": {"unscreened_plasma_energy_of_free_electrons_eV": 5.46, "least_unscreened_plasma_energy_over_polarisations_eV": 4.81, "polarisation_of_plasmon_and_onset": "along a", "lowest_plasmon_eV": 14.17, "interband_onset_eV": null, "reflectance_percent": {"450 nm": 52, "550 nm": 59, "633 nm": 67, "650 nm": 68}, "permittivity_at_633_nm": {"ε1": -12, "ε2": 22}, "dip_in_reflectance": {"wavelength_nm": 480, "reflectance_percent": 51}, "interband_ε2": {"0.5 eV": 53, "0.75 eV": 57, "1 eV": 52, "1.25 eV": 41, "1.5 eV": 32, "2 eV": 20, "3 eV": 16, "5 eV": 8.4}, "plasmonic_quality_−ε1/ε2_at_633_nm": 0.54, "colour_CIELAB": {"L*": 82, "a*": 5, "b*": 7, "C*": 9}, "sunlight_absorbed_by_an_opaque_piece_percent": 34, "daylight_through_a_10_nm_film_percent": 25, "width_of_hyperbolic_range_eV": 0.0, "absorption_of_a_small_sphere_in_water_um2_per_um3": {"400 to 700 nm": 15, "700 to 1350 nm": 3.6}, "mean_interband_ε2_from_800_to_2500_nm": 47}, "structure": {"cell": {"a": 2.695, "b": 18.362, "c": 2.744}, "sites": [["Nb", "2a", 0, 0, 0], ["Ni", "4j", 0, 0.3982, 0.5], ["Zn", "4i", 0, 0.1874, 0]], "relaxed_in": "r²SCAN", "starting_structure": "a calculated one from the Alexandria database"}, "ground_state": {"method": "r²SCAN", "program": "dft", "energy_above_hull_meV_per_atom": 117, "magnetic_order": "none"}, "notes_on_the_results": {"notes": ["The free electrons' plasma energy is 5.46 eV (5.9 along a, 4.8 along b and 5.6 along c). The plasmon is given for light polarised along a, where the crystal conducts best. That polarisation's ε₁ first rises through zero at 2.56 eV, but with an ε₂ of 14 that is too damped to count as a plasmon. The lowest zero that is sharp, or has little loss, is the plasmon at 14.17 eV.", "For light polarised along a, the ε₂ of the transitions between bands is already over 1 at 0.3 eV, the lowest energy that is looked at, so no onset is given. A clear window, in which it stays under 1 just above the plasmon, is looked for only where the plasmon lies under 5 eV.", "The absorption of a small sphere of it in water has no strong, clear peak between 0.5 and 5 eV, but rises to 60 μm² per μm³ by 5 eV. The sphere's plasmon needs ε₁ near −3.5 and a small ε₂.", "From 2.39 eV to 3.41 eV, ε₁ is negative for one polarisation and positive for another, and that is the widest of several such stretches. But to count as hyperbolic it has to be larger in size than ε₂ in both, and no such range is 0.05 eV wide. Within that stretch it comes nearest at 3.24 eV, where ε is 2.4 + 17i along a, −4.2 + 16i along b and −2.2 + 14i along c."]}, "run_times": {"this_property": ["r²SCAN single point with independent-particle optics (5 atoms, 960 k-points, 480-point k-mesh for the optics, 75 bands, k·p interpolation between the k-points): 96 s on 4 vCPUs (Intel Xeon)."]}}